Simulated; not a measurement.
{"formula": "BS", "space_group": "R-3m", "property": "point defect", "of": {"defect": "Cl on S's site"}, "method": {"name": "r²SCAN+rVV10 supercell at one k-point, searched from several starting structures in PBEsol, corrected for its size, and set against HSE06's band edges", "program": "VASP 6.6.1, with our DFT code for the band edges and the permittivity, and pydefect 0.10.1 for the correction", "known_error": "Twenty donors' levels were 0.15 eV from measured ones on average, but the seven deeper than 0.1 eV were 0.4 off and the worst 1.4; formation energies were 0.5 eV off for Schottky and Frenkel pairs, nearly all in halides, and a like calculation of neutral oxygen vacancies was 0.8 eV off."}, "notes": ["Charges from +1 to −1 were calculated, in a supercell of 64 atoms whose images lie 9.8 Å apart. There, at one mean-value k-point, away from Γ, VASP relaxed nine defect structures with PBEsol, and then, with r²SCAN+rVV10, the best at each charge that the defect held. A relaxation stops, often at its first step in the second functional, once it is predicted to gain under 4 meV more in the first or 8 meV in the second, and that gain is counted. One that runs out of steps may have up to 50 meV left. The size correction (after Kumagai and Oba) uses a static permittivity of 4.0 to 7.6 by axis.", "Cl₂ is taken as no richer than at 1000 K and 1 bar, and all else is at 0 K.", "The remaining notes are on the crystal's structure and ground state.", "The gap in r²SCAN+rVV10 is typically 20 to 30% too narrow, by our tests."], "caution": "Some of these results are doubtful; see the notes after them.", "structure": {"cell": {"a": 3.05, "c": 20.446}, "sites": [["B", "6c", 0, 0, 0.0415], ["S", "6c", 0, 0, 0.251]], "relaxed_in": "r²SCAN+rVV10", "starting_structure": "a calculated one from the Open Quantum Materials Database"}, "values": {"host_band_gap_eV": 2.96, "stable_charges": [1, 0, -1], "transition_levels": [{"charges": "+1/0", "above_valence_band_eV": 1.56, "below_conduction_band_eV": 1.39}, {"charges": "0/-1", "above_valence_band_eV": 2.87, "below_conduction_band_eV": 0.09}], "formation_energy_with_fermi_level_at_valence_band_top_eV": {"+1": 1.66, "0": 3.22, "-1": 6.08}, "formation_energy_with_fermi_level_in_mid_gap_eV": 3.13, "growth_for_these_energies": {"favours_the_defect": "most", "chemical_potentials_from_elements_at_0_K_eV": {"Cl": -1.48, "S": -0.73}, "in_equilibrium_with": ["solid B₆S from our own calculations", "solid BCl₃ from the Materials Project"]}, "unpaired_electrons": {"+1": 0, "0": 1, "-1": 0}, "capture_of_a_carrier": {"charge_before": 0, "captures": "hole", "zero_phonon_line_eV": 1.56, "relaxation_energy_eV": 0.37, "mean_phonon_energy_meV": 49, "huang_rhys_factor": 7.6, "classical_barrier_to_nonradiative_capture_eV": 0.95, "emission_peak_if_radiative_eV": 1.19, "emission_width_at_300_K_eV": 0.37}}, "ground_state": {"method": "r²SCAN+rVV10", "program": "our DFT code", "energy_above_hull_meV_per_atom": 0, "magnetic_order": "none"}, "notes_on_the_results": {"notes": ["Aligned by the mean electrostatic potential, HSE06's valence-band top lies 0.46 eV below r²SCAN+rVV10's, and its conduction-band bottom 0.24 eV above r²SCAN+rVV10's, whose gap is 2.26 eV with the supercell's settings. Unless it is said below, a deep level stays put while those edges move, so its depth changes by that edge's shift.", "At a charge of +1, it has 3 B at 2.08 Å, where S had 3 B at 1.95 Å. At a charge of 0, with one unpaired electron and 58% of the atoms' spin on one B, it has 2 B at 1.97 Å, where S had 3 B at 1.95 Å (of which 1 B is now 2.62 Å away), and lies 0.3 Å off the site. At a charge of −1, it has 1 B at 1.88 Å, where S had 3 B at 1.95 Å (of which 2 B are now 2.77 Å away), and lies 0.8 Å off the site.", "At a charge of 0 the defect can capture a hole from the valence-band top, which frees 1.56 eV. The atoms then move, by 2.4 amu^½ Å in mass-weighted distance, and give 0.37 eV to phonons, so the emission peaks at 1.19 eV. Of that relaxation, 0.02 eV is the correction for the cell's size, mostly for the ions' polarisation beyond it. The motion and its forces are only those within the cell. By the forces that set off that motion, the phonons' mean energy is 49 meV, and so the Huang–Rhys factor is 7.6. That makes the band 0.32 eV wide at half its height in the cold, and 0.37 eV at 300 K. The two states' parabolas cross 0.95 eV up, which is the classical barrier to capture without light. Any error in HSE06's gap passes into these energies. Stiff modes rule the phonons' mean energy, so the Huang–Rhys factor is a lower bound. In our tests in GaN, this method's emission peaks were 0.15 to 0.9 eV too low.", "The level (0/−1) lies inside r²SCAN's own conduction band, and would leave the gap if it moved with that edge to HSE06's. The level (0/−1) lies so near the conduction-band bottom that the charge −1 may not be stable. Only the nearest neighbours are listed, so longer bonds may be left out. HSE06 often makes so wide a gap too narrow, by a few tenths of an eV or, in the widest, by over 2 eV, so levels may lie further from one edge or both than is given, and one just inside the true gap may be missed. The edges' error also passes into the formation energies of charged states, and of those with a shallow or localised carrier."]}, "run_times": {"this_property": ["Our DFT code, r²SCAN single point, 2 runs (4 atoms): 2 s (200 k-points) and 3 s (722 k-points) on 4 vCPUs (Intel Xeon 6975P-C).", "Our DFT code, r²SCAN single point with band energies, 3 runs (4 atoms): from 5 s (200 k-points, bands at 34 k-points) to 12 s (200 k-points, bands at 105 k-points) on 4 vCPUs, summing to 22 s.", "Our DFT code, HSE06 single point with band energies (4 atoms, 200 k-points, bands at 3 k-points): 14 s on 16 vCPUs (AMD EPYC).", "Our DFT code, r²SCAN DFPT Γ-point phonons, permittivity and Born charges with their ground state (4 atoms, 200 k-points, further k-points of its own for the field's response): 16 s on 4 vCPUs (AMD EPYC).", "pydefect, finite-size charge corrections, 10 runs: 2 to 3 s each on 4 vCPUs (AMD EPYC), summing to 25 s.", "Its runs, timed or not, include those on the perfect crystal, and any on an element, but not those behind its hull of competing phases."]}}